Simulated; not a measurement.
{"formula": "Eu2IrH5", "space_group": "I4mm", "property": "magnetocrystalline anisotropy and orbital moments", "method": {"name": "r²SCAN with spin–orbit coupling, by second variation with a local stand-in for r²SCAN's exchange–correlation kernel in the spins' response", "program": "dft", "known_error": "On insulators of Gd and Eu in our tests, the results that passed our checks missed the measured anisotropy by up to 0.4 meV for each such atom."}, "notes": ["The finest k-mesh has 1,000 points, with 69 empty bands and a smearing of 0.05 eV.", "The remaining notes are on the crystal's structure and ground state.", "r²SCAN can make the volume of a compound of divalent Eu 5% too small.", "r²SCAN puts europium's filled 4f states too high, so the real gap may be much wider than r²SCAN's.", "With spin–orbit coupling a gap in r²SCAN is usually too narrow, so it needn't be nearer the real one than the gap without.", "r²SCAN can choose the wrong magnetic order, or give one to a crystal that really has none."], "structure": {"cell": {"a": 5.226, "c": 7.703}, "sites": [["Eu", "4b", 0, 0.5, 0], ["Ir", "2a", 0, 0, 0.2451], ["H", "2a", 0, 0, 0.0133], ["H", "8c", 0.2277, 0.2277, 0.2544]], "relaxed_in": "r²SCAN", "starting_structure": "a calculated one, made by putting other elements into a structure from the Materials Project or the Crystallography Open Database and relaxing it with the learned potential PET-OMat"}, "values": {"anisotropy_constant_MJ_per_m3": null}, "ground_state": {"method": "r²SCAN", "program": "dft", "energy_above_hull_meV_per_atom": 0, "magnetic_order": "ferromagnetic"}, "notes_on_the_results": {"notes": ["None of the figures below is given as a value, since in r²SCAN Eu's f shell has an orbital moment of 0.13 μB against its spin, so it isn't just half filled, and semilocal functionals misjudge f levels that lie so near the Fermi level.", "Spin–orbit coupling is added to the collinear state by second variation. In r²SCAN the spin moments within atomic spheres are Eu 6.75, Ir −0.04 μB. The net spin moment gives μ₀M = 1.55 T. Without spin–orbit coupling, and on a rough k-mesh, the gap is about 0.2 eV.", "The spins come out lying in the plane at right angles to c. Along c they cost 0.49 meV per magnetic atom more, so K = −1.48 MJ/m³, to within about 0.21 from the k-points and their smearing. Within the plane, a is easier than [110] by 0.07 meV per magnetic atom.", "Orbital moments within atomic spheres, in second variation, with the spins along c and then along a, and positive where parallel to the atom's spin: Eu −0.119 and −0.127; Ir 0.004 and 0.020 μB.", "Nor is the anisotropy settled, since with spin–orbit coupling it is left with under 0.1 eV of gap."]}, "run_times": {"this_property": ["r²SCAN single point with force-theorem magnetic anisotropy, 2 runs (8 atoms, 5×5×5 k-mesh, spin-polarised): 45 s and 2.2 min (10×10×10 k-mesh for the non-self-consistent bands) on 4 vCPUs (Intel Xeon).", "pymatgen, Ewald sums of magnetic dipoles: 2 s on 4 vCPUs (AMD EPYC).", "r²SCAN+SOC single point, 3 runs (8 atoms, 5×5×5 k-mesh): 74 s to 6.9 min each on 4 vCPUs (Intel Xeon), summing to 11 min.", "Together these used 55 vCPU-minutes."]}}